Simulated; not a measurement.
{"formula": "Sc6Al2N", "space_group": "Fm-3m", "property": "phonon-limited electrical resistivity", "method": {"name": "An attempt at harmonic phonons and their coupling to each spin's electrons by linear response in PBEsol, without spin–orbit coupling", "program": "dft", "known_error": "It leaves out magnons and disorder of the spins, and in our tests it gave 0.24 to 0.79 times the measured resistivities of seven magnets that are ordered at 300 K, and Fe's current a polarisation of 21%, against 77% measured in a film (arXiv:2412.20531)."}, "notes": ["It's in PBEsol since we don't run r²SCAN's linear response on magnets."], "caution": "The crystal's structure or ground state is in some doubt; see the notes after the results.", "structure": {"cell": {"a": 8.867}, "sites": [["Sc", "24e", 0.2454, 0, 0], ["Al", "8c", 0.25, 0.25, 0.25], ["N", "4a", 0, 0, 0]], "relaxed_in": "r²SCAN", "starting_structure": "a calculated one from the Alexandria database"}, "values": {"resistivity_300K_microohm_cm": null}, "ground_state": {"method": "r²SCAN", "program": "dft", "energy_above_hull_meV_per_atom": 50, "magnetic_order": "ferromagnetic", "kind_of_order_is_decided_in_this_method": false}, "notes_on_the_results": {"notes": ["No value is given. PBEsol loses its moments, so the response would be of another state than the ground state's. Either state may be the real one.", "The remaining notes are on the crystal's structure and ground state.", "The magnetic order is undecided, since the lowest states are too close to rank with confidence. DFT often gives a metal weak moments that the real one lacks, so this one's may not be real."]}, "run_times": {"this_property": ["PBEsol single point, 3 runs (9 atoms): from 7 s (4×4×4 k-mesh, spin-polarised) to 11 s (8×8×8 k-mesh, spin-polarised) on 4 vCPUs (AMD EPYC), summing to 27 s.", "PBEsol relaxation (9 atoms, 6×6×6 k-mesh, 5 steps): 11 s on 4 vCPUs (AMD EPYC).", "Together these used 2.5 vCPU-minutes."]}}